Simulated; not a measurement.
{"series": "Binding of C₃H₄N₂, to give M(III) with 2 × pyrazole, at a net charge of +3", "what_changes": "the element M", "about": "These values are gathered from the members' own records, and the series may have further members that aren't given here. A pair of members is compared in the methods that have both. The methods disagree on it if two put it in opposite orders, each by more than any stated margin, and it's otherwise too close to tell if one is within that margin. Signs are counted likewise. A percentage is null where the mean size is within the margin. Agreement between methods doesn't show that they're right.", "quantities": [{"quantity": "log₁₀ K of binding, with 12 outer waters", "methods_and_checks": ["Single points in def2-TZVPD and SMD water, with any CCSD(T) in a local approximation (DLPNO) and near its basis limit, on B3LYP-D4's structures and vibrations of the lowest forms that a learned potential proposed, at 25 °C. Any CCSD(T) has ωB97M-V's outer waters. All methods share their arrangements, which scatter by about 6 kJ/mol a solute, so small differences between members may be chance. Against 553 binding constants that were measured, or follow from measured constants, ωB97M-V's values with 12 outer waters were 2.5 powers of ten off on average (50% of their mean size), with a mean error of +1.8. The other methods' average misses were: PBE0-D3(BJ) 3.3, r²SCAN-D4 2.9, CCSD(T) 2.5 (on 131). Between like-charged cases that differ only in the ion or the ligand, the 2741 changes were off by 67% of their measured mean size, and 92% of the 1754 of a power of ten or more had the right sign. Within one oxidation state, the 2708 changes were off by 67% of their measured mean size, and 92% of the 1736 of a power of ten or more had the right sign. The check of ωB97M-V, whose marks were 2 powers of ten, 50% and 85%, was missed."], "members": [{"member": "Cr", "note": "[Cr(C₃H₄N₂)(H₂O)₅]³⁺ + C₃H₄N₂ ⇌ [Cr(C₃H₄N₂)₂(H₂O)₄]³⁺ + H₂O.", "ωB97M-V": 4.1, "PBE0-D3(BJ)": 4.0, "r²SCAN-D4": 3.6}, {"member": "Fe", "note": "[Fe(C₃H₄N₂)(H₂O)₅]³⁺ + C₃H₄N₂ ⇌ [Fe(C₃H₄N₂)₂(H₂O)₄]³⁺ + H₂O.", "ωB97M-V": 3.3, "PBE0-D3(BJ)": 2.9, "r²SCAN-D4": 3.3}, {"member": "Co", "note": "[Co(C₃H₄N₂)(H₂O)₅]³⁺ + C₃H₄N₂ ⇌ [Co(C₃H₄N₂)₂(H₂O)₄]³⁺ + H₂O.", "ωB97M-V": 6.4, "PBE0-D3(BJ)": 6.0, "r²SCAN-D4": 6.7}, {"member": "Ga", "note": "[Ga(C₃H₄N₂)(H₂O)₅]³⁺ + C₃H₄N₂ ⇌ [Ga(C₃H₄N₂)₂(H₂O)₄]³⁺ + H₂O.", "ωB97M-V": 2.9, "PBE0-D3(BJ)": 3.0, "r²SCAN-D4": 2.8}, {"member": "Ru", "note": "[Ru(C₃H₄N₂)(H₂O)₅]³⁺ + C₃H₄N₂ ⇌ [Ru(C₃H₄N₂)₂(H₂O)₄]³⁺ + H₂O.", "ωB97M-V": 8.4, "PBE0-D3(BJ)": 8.6, "r²SCAN-D4": 8.9}, {"member": "In", "note": "[In(C₃H₄N₂)(H₂O)₅]³⁺ + C₃H₄N₂ ⇌ [In(C₃H₄N₂)₂(H₂O)₄]³⁺ + H₂O. Its record lists a doubt.", "ωB97M-V": 2.4, "PBE0-D3(BJ)": 2.1, "r²SCAN-D4": 1.9}, {"member": "Au", "note": "[Au(C₃H₄N₂)(H₂O)₃]³⁺ + C₃H₄N₂ ⇌ [Au(C₃H₄N₂)₂(H₂O)₂]³⁺ + H₂O.", "ωB97M-V": 9.1, "PBE0-D3(BJ)": 9.1, "r²SCAN-D4": 7.9, "CCSD(T)": 9.9}, {"member": "Bi", "note": "[Bi(C₃H₄N₂)(H₂O)₇]³⁺ + C₃H₄N₂ ⇌ [Bi(C₃H₄N₂)₂(H₂O)₆]³⁺ + H₂O.", "ωB97M-V": 1.5, "PBE0-D3(BJ)": 1.5, "r²SCAN-D4": 1.1}], "agreement": {"margin": 0.5, "all methods": {"on_each_member's_sign": {"agree": 8, "disagree": 0}, "on_each_pair's_order": {"agree": 24, "disagree": 1, "too_close_to_tell": 3}}, "PBE0-D3(BJ) against ωB97M-V": {"on_each_member's_sign": {"agree": 8, "disagree": 0}, "on_each_pair's_order": {"agree": 25, "disagree": 0, "too_close_to_tell": 3}, "mean_difference": -0.113, "mean_absolute_difference_as_percent_of_the_mean_size": 3.9, "mean_absolute_difference_in_changes_between_members_as_percent_of_their_mean_size": 8.1}, "r²SCAN-D4 against ωB97M-V": {"on_each_member's_sign": {"agree": 8, "disagree": 0}, "on_each_pair's_order": {"agree": 24, "disagree": 1, "too_close_to_tell": 3}, "mean_difference": -0.237, "mean_absolute_difference_as_percent_of_the_mean_size": 9.2, "mean_absolute_difference_in_changes_between_members_as_percent_of_their_mean_size": 18.7}}}, {"quantity": "log₁₀ K of binding, with no outer waters", "methods_and_checks": ["Single points in def2-TZVPD and SMD water, with any CCSD(T) in a local approximation (DLPNO) and near its basis limit, on B3LYP-D4's structures and vibrations of the lowest forms that a learned potential proposed, at 25 °C. Each species' form was chosen by ωB97M-V, allowing for outer waters, and so needn't be its lowest without them, or in another method. Against 553 binding constants that were measured, or follow from measured constants, ωB97M-V's values with no outer waters were 9.3 powers of ten off on average (185% of their mean size), with a mean error of +9.3. The other methods' average misses were: PBE0-D3(BJ) 10.0, r²SCAN-D4 10.1, LC-ωPBE-D3(BJ) 10.4, CCSD(T) 9.1 (on 188). Between like-charged cases that differ only in the ion or the ligand, the 2741 changes were off by 121% of their measured mean size, and 93% of the 1754 of a power of ten or more had the right sign. Within one oxidation state, the 2708 changes were off by 120% of their measured mean size, and 93% of the 1736 of a power of ten or more had the right sign. The check of ωB97M-V, whose marks were 2 powers of ten, 50% and 85%, was missed."], "members": [{"member": "Cr", "note": "[Cr(C₃H₄N₂)(H₂O)₅]³⁺ + C₃H₄N₂ ⇌ [Cr(C₃H₄N₂)₂(H₂O)₄]³⁺ + H₂O.", "ωB97M-V": 3.7, "PBE0-D3(BJ)": 4.5, "r²SCAN-D4": 3.8, "LC-ωPBE-D3(BJ)": 5.1}, {"member": "Fe", "note": "[Fe(C₃H₄N₂)(H₂O)₅]³⁺ + C₃H₄N₂ ⇌ [Fe(C₃H₄N₂)₂(H₂O)₄]³⁺ + H₂O.", "ωB97M-V": 2.9, "PBE0-D3(BJ)": 3.8, "r²SCAN-D4": 3.5, "LC-ωPBE-D3(BJ)": 4.1}, {"member": "Co", "note": "[Co(C₃H₄N₂)(H₂O)₅]³⁺ + C₃H₄N₂ ⇌ [Co(C₃H₄N₂)₂(H₂O)₄]³⁺ + H₂O.", "ωB97M-V": 7.3, "PBE0-D3(BJ)": 7.9, "r²SCAN-D4": 7.6, "LC-ωPBE-D3(BJ)": 9.2}, {"member": "Ga", "note": "[Ga(C₃H₄N₂)(H₂O)₅]³⁺ + C₃H₄N₂ ⇌ [Ga(C₃H₄N₂)₂(H₂O)₄]³⁺ + H₂O.", "ωB97M-V": 3.2, "PBE0-D3(BJ)": 3.7, "r²SCAN-D4": 2.9, "LC-ωPBE-D3(BJ)": 4.4}, {"member": "Ru", "note": "[Ru(C₃H₄N₂)(H₂O)₅]³⁺ + C₃H₄N₂ ⇌ [Ru(C₃H₄N₂)₂(H₂O)₄]³⁺ + H₂O.", "ωB97M-V": 7.8, "PBE0-D3(BJ)": 9.1, "r²SCAN-D4": 9.1, "LC-ωPBE-D3(BJ)": 8.7}, {"member": "In", "note": "[In(C₃H₄N₂)(H₂O)₅]³⁺ + C₃H₄N₂ ⇌ [In(C₃H₄N₂)₂(H₂O)₄]³⁺ + H₂O. Its record lists a doubt.", "ωB97M-V": 3.1, "PBE0-D3(BJ)": 3.6, "r²SCAN-D4": 2.7, "LC-ωPBE-D3(BJ)": 4.1}, {"member": "Au", "note": "[Au(C₃H₄N₂)(H₂O)₃]³⁺ + C₃H₄N₂ ⇌ [Au(C₃H₄N₂)₂(H₂O)₂]³⁺ + H₂O.", "ωB97M-V": 14.3, "PBE0-D3(BJ)": 15.5, "r²SCAN-D4": 14.6, "LC-ωPBE-D3(BJ)": 16.1, "CCSD(T)": 15.1}, {"member": "Bi", "note": "[Bi(C₃H₄N₂)(H₂O)₇]³⁺ + C₃H₄N₂ ⇌ [Bi(C₃H₄N₂)₂(H₂O)₆]³⁺ + H₂O.", "ωB97M-V": -1.1, "PBE0-D3(BJ)": -0.8, "r²SCAN-D4": -1.6, "LC-ωPBE-D3(BJ)": -0.3}], "agreement": {"margin": 0.5, "all methods": {"on_each_member's_sign": {"agree": 7, "disagree": 0, "too_close_to_tell": 1}, "on_each_pair's_order": {"agree": 22, "disagree": 0, "too_close_to_tell": 6}}, "PBE0-D3(BJ) against ωB97M-V": {"on_each_member's_sign": {"agree": 8, "disagree": 0}, "on_each_pair's_order": {"agree": 23, "disagree": 0, "too_close_to_tell": 5}, "mean_difference": 0.762, "mean_absolute_difference_as_percent_of_the_mean_size": 14.1, "mean_absolute_difference_in_changes_between_members_as_percent_of_their_mean_size": 8.2}, "r²SCAN-D4 against ωB97M-V": {"on_each_member's_sign": {"agree": 8, "disagree": 0}, "on_each_pair's_order": {"agree": 22, "disagree": 0, "too_close_to_tell": 6}, "mean_difference": 0.175, "mean_absolute_difference_as_percent_of_the_mean_size": 8.8, "mean_absolute_difference_in_changes_between_members_as_percent_of_their_mean_size": 13.5}, "LC-ωPBE-D3(BJ) against ωB97M-V": {"on_each_member's_sign": {"agree": 7, "disagree": 0, "too_close_to_tell": 1}, "on_each_pair's_order": {"agree": 23, "disagree": 0, "too_close_to_tell": 5}, "mean_difference": 1.27, "mean_absolute_difference_as_percent_of_the_mean_size": 23.5, "mean_absolute_difference_in_changes_between_members_as_percent_of_their_mean_size": 9.2}}}, {"quantity": "the product's shortest bond from the centre to that ligand, in Å", "methods_and_checks": ["B3LYP-D4 in C-PCM water, with no outer waters. Each species' form was chosen by ωB97M-V, allowing for outer waters, and so needn't be its lowest without them, or in another method."], "members": [{"member": "Cr", "note": "In [Cr(C₃H₄N₂)₂(H₂O)₄]³⁺.", "B3LYP-D4": 2.009}, {"member": "Fe", "note": "In [Fe(C₃H₄N₂)₂(H₂O)₄]³⁺.", "B3LYP-D4": 2.031}, {"member": "Co", "note": "In [Co(C₃H₄N₂)₂(H₂O)₄]³⁺.", "B3LYP-D4": 1.904}, {"member": "Ga", "note": "In [Ga(C₃H₄N₂)₂(H₂O)₄]³⁺.", "B3LYP-D4": 1.998}, {"member": "Ru", "note": "In [Ru(C₃H₄N₂)₂(H₂O)₄]³⁺.", "B3LYP-D4": 1.995}, {"member": "In", "note": "In [In(C₃H₄N₂)₂(H₂O)₄]³⁺.", "B3LYP-D4": 2.183}, {"member": "Au", "note": "In [Au(C₃H₄N₂)₂(H₂O)₂]³⁺.", "B3LYP-D4": 1.98}, {"member": "Bi", "note": "In [Bi(C₃H₄N₂)₂(H₂O)₆]³⁺.", "B3LYP-D4": 2.394}]}]}